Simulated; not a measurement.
{"formula": "Ti3Pd2Al3", "space_group": "Pmmm", "property": "Bader charges", "method": {"name": "r²SCAN, with Bader's analysis of the density", "program": "our DFT code", "known_error": "In our tests on over 100 crystals, our DFT code's and VASP's mean charges of an element differed by 0.01 e in the median, and by about 0.3 e at most, in perchlorates, where our DFT code's match a calculation with all the electrons."}, "notes": ["Sites are numbered by element in the order of the structure's list, and are given only where an element's atoms differ by 0.05 e or more.", "A Bader charge is not an oxidation state: in a salt it's usually smaller, and in an alloy it also counts how the atoms share the space.", "Our own script averages the atoms' charges, and gives any maximum of the density on a bond between two like atoms of a non-metal or metalloid to those atoms.", "Electrons between the atoms, as in an electride, count as an atom's unless the density has a maximum there.", "The remaining notes are on the crystal's structure and ground state.", "r²SCAN can give a metal moments that are too large, or that the real one lacks, and can choose the wrong order."], "structure": {"cell": {"a": 4.052, "b": 4.097, "c": 7.446}, "sites": [["Ti", "1a", 0, 0, 0], ["Ti", "2s", 0.5, 0, 0.2469], ["Pd", "2r", 0, 0.5, 0.2598], ["Al", "1c", 0, 0, 0.5], ["Al", "1f", 0.5, 0.5, 0], ["Al", "1h", 0.5, 0.5, 0.5]], "relaxed_in": "r²SCAN", "starting_structure": "a calculated one from the Alexandria database"}, "values": {"mean_charges_e": {"Ti": 1.04, "Pd": -2.11, "Al": 0.37}, "charges_of_unlike_sites_e": {"Al1": 0.54, "Al2": -0.01, "Al3": 0.57}, "mean_basin_volumes_Å3": {"Ti": 11.6, "Pd": 24.2, "Al": 13.4}}, "ground_state": {"method": "r²SCAN", "program": "our DFT code", "energy_above_hull_meV_per_atom": 37, "magnetic_order": "antiferromagnetic"}, "run_times": {"this_property": ["Our DFT code, r²SCAN single point with Bader charges (16 atoms, 396 k-points, spin-polarised): 98 s on 16 vCPUs (Intel Xeon)."]}}